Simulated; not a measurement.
{"material": "amorphous Hf₆₄Al₃₆ oxide", "family": "amorphous high-κ oxides", "design": {"base": "Al", "second": "Hf", "second_percent": 64, "third": null, "third_percent": 0, "fourth": null, "fourth_percent": 0, "nitrogen": 0}, "nominal_atomic_percent": {"Al": 12.77, "Hf": 22.7, "O": 64.54}, "method": "One cell of this glass, which learned potentials quenched from the melt and DFT then relaxed. One cell's values scatter about the glass's. Springs kept the hot anions from pairing. So fast a quench leaves more disorder than a real glass has, and the composition may really crystallise or unmix. VASP then calculated the cells in r²SCAN+rVV10 at one k-point, without spin. A cell counts as relaxed if no force is over 0.15 eV/Å. A learned potential proposes how the ions follow a strain or a field, and directions in which it slides are pinned. That can leave one cell's modulus a fifth too high. The moduli are Voigt's averages, an upper bound. Neighbours are counted within 1.32 times the cation's usual distance to its three nearest anions, and their means are over the cations. The mean bond length averages each kind of bond's median. The formation energy is from the elements' crystals and molecules, whose runs had their own cutoff and k-meshes, with no correction. The electrons' responses are plain r²SCAN's. The spectrum is of independent electrons on a finer mesh, with the empty bands raised by HSE06's shift. Tauc's line is fitted where α is 30,000 to 200,000 per cm, and no gap is given where it ends well below the cells' lowest transitions. The index is at 633 nm, from ε∞ in a finite field, with that spectrum's dispersion.", "check_against_measurements": {"summary": "Against measurements on dense films and bulk glasses of oxides and oxynitrides, this method's mean error, and its root-mean-square error in a change, were: density 1% low and 5% (45 cases); Young's modulus 18% low and 21% (29 cases); index 1% high and 3% (34 cases); dielectric constant κ 3% low and 37% (76 cases); Tauc gap 13% low and 23% (31 cases, and 1 with no value). Over amorphous materials of all sorts, they were 1% high and 2% for 50 bond lengths, and 1% high and 13% for 53 coordination numbers. No formation energy or thermal conductivity was compared.", "properties": {"density": {"bar": "met", "least_change_taken_as_resolved": "12%"}, "Young's modulus": {"bar": "missed, with an error in a change of 21% (23% among films), against a bar of 11% and 64% for predicting no change", "least_change_taken_as_resolved": "26%"}, "refractive index": {"bar": "missed, with an error in a change of 4.1% among films, against a bar of 3.5% and 19% for predicting no change", "least_change_taken_as_resolved": "7%"}, "dielectric constant κ": {"bar": "missed, with an error in a change of 37% (45% among films), against a bar of 15% and 90% for predicting no change", "least_change_taken_as_resolved": "57%"}, "Tauc gap": {"bar": "missed, with an error in a change of 23%, against a bar of 9% and 39% for predicting no change", "least_change_taken_as_resolved": "26%"}, "mean bond length": {"bar": "missed, with an error in a change of 2.7% among films, against a bar of 2% and 22% for predicting no change", "least_change_taken_as_resolved": "4%"}, "mean coordination number": {"bar": "missed, with an error in a change of 13% (15% among films), against a bar of 10% and 69% for predicting no change", "least_change_taken_as_resolved": "17%"}}}, "atoms_in_the_cell": {"Al": 12, "Hf": 22, "O": 62}, "density_g_per_cm3": 7.691, "youngs_modulus_gpa": 147.316, "mean_coordination": 5.647, "mean_bond_length_angstrom": 2.019, "formation_energy_ev_per_atom": -3.556, "static_dielectric_constant": 16.648, "refractive_index": 1.977, "tauc_gap_ev": 5.6, "bulk_modulus_gpa": 105.599, "shear_modulus_gpa": 58.113, "electronic_dielectric_constant": 3.809, "hse06_gap_between_levels_at_gamma_ev": 5.411, "failures": [], "structure_from_the_learned_potential": {"cubic_cell_side_angstrom": 10.458, "positions_angstrom": {"Al": [[7.886, 5.092, 9.488], [9.722, 10.324, 6.636], [2.187, 9.592, 6.432], [3.087, 3.577, 8.936], [9.09, 3.917, 3.436], [5.505, 7.063, 9.087], [6.821, 3.957, 5.626], [0.206, 7.594, 6.509], [6.35, 9.798, 3.097], [5.769, 2.748, 0.053], [8.105, 2.298, 8.202], [7.216, 1.075, 5.493]], "Hf": [[8.399, 1.405, 1.046], [1.294, 2.258, 5.358], [9.841, 4.743, 6.724], [3.809, 5.244, 6.395], [6.371, 9.626, 10.325], [1.392, 5.198, 4.027], [6.243, 5.978, 1.545], [0.65, 1.767, 8.695], [3.009, 0.348, 3.279], [6.974, 6.888, 4.949], [3.319, 5.143, 1.228], [3.451, 7.795, 3.467], [2.406, 6.954, 9.027], [4.378, 1.731, 6.707], [0.096, 6.399, 1.237], [5.626, 2.738, 3.225], [3.259, 0.056, 9.496], [8.939, 7.77, 9.026], [9.484, 9.405, 3.565], [0.982, 2.333, 1.439], [5.165, 8.796, 6.597], [0.967, 9.45, 0.859]], "O": [[4.059, 1.818, 2.629], [5.022, 4.428, 2.282], [4.134, 3.544, 10.387], [1.571, 3.106, 10.007], [8.686, 3.969, 8.413], [9.28, 1.063, 7.881], [3.128, 1.333, 5.258], [5.905, 0.337, 6.494], [4.438, 6.738, 2.068], [0.104, 8.801, 5.095], [5.445, 8.842, 8.709], [0.507, 3.082, 7.121], [10.074, 6.377, 7.86], [4.159, 6.226, 9.953], [2.965, 6.33, 4.854], [9.973, 0.172, 1.863], [2.844, 1.865, 8.273], [8.928, 6.058, 0.078], [9.449, 2.748, 2.173], [9.569, 8.76, 7.387], [1.966, 6.447, 2.511], [7.473, 2.529, 6.564], [0.333, 6.124, 5.498], [5.202, 7.827, 4.745], [7.492, 3.521, 4.006], [6.285, 7.661, 0.36], [7.35, 6.159, 3.077], [5.352, 2.843, 5.27], [7.238, 10.208, 1.612], [7.008, 8.145, 6.505], [10.018, 5.301, 2.825], [6.513, 0.875, 3.912], [6.677, 2.36, 1.551], [0.965, 0.462, 6.538], [2.494, 5.105, 8.038], [1.178, 10.436, 9.375], [10.31, 3.662, 4.735], [3.095, 9.277, 4.972], [2.214, 0.718, 1.082], [2.072, 9.093, 2.538], [4.658, 9.5, 2.778], [1.677, 5.795, 0.069], [1.754, 8.066, 7.269], [2.457, 3.922, 5.31], [1.955, 3.906, 2.266], [0.286, 7.919, 10.065], [4.472, 3.594, 7.589], [4.99, 0.795, 10.197], [7.188, 6.498, 8.663], [3.577, 10.112, 7.457], [10.131, 8.126, 2.124], [2.851, 8.685, 10.17], [5.691, 5.36, 5.61], [7.63, 8.722, 3.795], [1.228, 1.466, 3.492], [9.929, 1.895, 10.331], [8.126, 5.244, 5.854], [8.19, 9.501, 9.663], [7.197, 1.917, 9.64], [4.351, 6.977, 7.508], [8.83, 0.379, 5.202], [6.632, 4.5, 0.071]]}}, "structure_relaxed_by_dft": {"cubic_cell_side_angstrom": 10.422, "positions_angstrom": {"Al": [[7.841, 5.064, 9.45], [9.685, 10.282, 6.595], [2.181, 9.562, 6.4], [3.071, 3.561, 8.906], [9.048, 3.915, 3.431], [5.459, 7.055, 9.057], [6.789, 3.957, 5.615], [0.206, 7.566, 6.485], [6.343, 9.741, 3.1], [5.723, 2.709, 0.059], [8.079, 2.285, 8.177], [7.193, 1.085, 5.474]], "Hf": [[8.369, 1.418, 1.032], [1.285, 2.244, 5.331], [9.822, 4.719, 6.707], [3.797, 5.216, 6.367], [6.355, 9.603, 10.299], [1.396, 5.176, 4.003], [6.239, 5.947, 1.531], [0.655, 1.747, 8.657], [3.019, 0.346, 3.277], [6.983, 6.878, 4.947], [3.307, 5.123, 1.212], [3.443, 7.758, 3.432], [2.348, 6.921, 8.992], [4.369, 1.716, 6.701], [0.088, 6.367, 1.236], [5.594, 2.736, 3.221], [3.259, 0.031, 9.472], [8.893, 7.732, 8.988], [9.492, 9.412, 3.533], [0.969, 2.301, 1.43], [5.12, 8.769, 6.551], [0.979, 9.4, 0.845]], "O": [[4.016, 1.841, 2.61], [5.009, 4.42, 2.272], [4.108, 3.531, 10.362], [1.572, 3.084, 9.974], [8.666, 3.953, 8.386], [9.245, 1.053, 7.837], [3.114, 1.317, 5.244], [5.896, 0.341, 6.483], [4.427, 6.712, 2.043], [0.126, 8.793, 5.08], [5.378, 8.84, 8.702], [0.532, 3.073, 7.097], [10.063, 6.356, 7.844], [4.121, 6.203, 9.912], [2.965, 6.307, 4.828], [9.97, 0.209, 1.826], [2.837, 1.846, 8.249], [8.875, 6.031, 0.084], [9.41, 2.754, 2.165], [9.524, 8.725, 7.351], [1.95, 6.44, 2.487], [7.435, 2.533, 6.55], [0.336, 6.107, 5.478], [5.215, 7.809, 4.691], [7.46, 3.491, 4.007], [6.255, 7.643, 0.36], [7.34, 6.128, 3.068], [5.306, 2.856, 5.265], [7.244, 10.165, 1.625], [6.973, 8.124, 6.507], [9.975, 5.297, 2.832], [6.454, 0.86, 3.913], [6.642, 2.343, 1.556], [0.965, 0.462, 6.526], [2.469, 5.08, 8.0], [1.18, 10.378, 9.339], [10.271, 3.649, 4.723], [3.142, 9.233, 4.975], [2.229, 0.693, 1.06], [2.043, 9.069, 2.569], [4.651, 9.467, 2.734], [1.644, 5.741, 0.061], [1.748, 8.046, 7.245], [2.46, 3.898, 5.28], [1.925, 3.893, 2.264], [0.295, 7.872, 10.016], [4.464, 3.579, 7.587], [4.971, 0.822, 10.172], [7.143, 6.473, 8.633], [3.564, 10.082, 7.422], [10.087, 8.115, 2.096], [2.832, 8.631, 10.166], [5.677, 5.363, 5.604], [7.653, 8.692, 3.797], [1.21, 1.429, 3.475], [9.887, 1.91, 10.272], [8.109, 5.23, 5.831], [8.174, 9.468, 9.634], [7.17, 1.893, 9.609], [4.324, 6.963, 7.473], [8.812, 0.41, 5.162], [6.597, 4.459, 0.065]]}}, "run_times": ["melt and quench on the learned potential PET-MAD-S 1.6, 6 runs (96 to 104 atoms): 3,373 to 3,731 s each on 4 vCPUs (Intel Xeon).", "r²SCAN+rVV10 relaxation in VASP, 6 runs (96 to 104 atoms): 254 to 562 s each on 16 vCPUs (AMD EPYC, Intel Xeon).", "r²SCAN response to a field in VASP, 4 runs (96 to 104 atoms): 673 to 1,293 s each on 16 vCPUs (AMD EPYC, Intel Xeon).", "r²SCAN+rVV10 force constants in VASP, 4 runs (96 to 104 atoms): 468 to 662 s each on 16 vCPUs (AMD EPYC).", "r²SCAN+rVV10 elastic constants in VASP, 6 runs (96 to 104 atoms): 765 to 1,369 s each on 16 vCPUs (AMD EPYC, Intel Xeon).", "HSE06 levels in VASP, 4 runs (96 to 104 atoms): 140 to 217 s each on 16 vCPUs (AMD EPYC, Intel Xeon).", "r²SCAN optical spectrum in VASP, 4 runs (96 to 104 atoms): 490 to 588 s each on 16 vCPUs (AMD EPYC, Intel Xeon)."]}